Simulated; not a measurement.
{"material": "amorphous Si₅₇H₃₅C₈ at 2.213 g/cm³", "nominal_atomic_percent": {"C": 8.0, "H": 35.0, "Si": 57.0}, "how_its_cells_were_made": "Learned potentials (NEPs) cooled 6 melts of about 132 atoms (starting temperature 2100 to 3300 K) at 4.6 to 7.3 K/ps, at the stated density. Of several coolings of each, the amorphous one of lowest energy was annealed by the learned potential PET-MAD. The amorphous ones were 6 from NEP89. VASP, in r²SCAN+rVV10 without spin, then relaxed each glass's atoms at 0 K. Springs hindered gas molecules from forming while it was hot. The density is an input. So fast a quench leaves far more dangling bonds than a real film has, and the composition may really crystallise or unmix.", "caution": "Some of these results are doubtful; see the notes after them.", "remarks": ["Some of these results are doubtful; see the notes after them."], "cell": "Number 3 of 6. One cell's values scatter about the glass's.", "atoms_in_the_cell": {"C": 11, "H": 46, "Si": 75}, "structure": {"method": "A learned potential's quench, last relaxed in r²SCAN+rVV10 by our DFT code.", "cubic_cell_side_angstrom": 11.969, "positions_angstrom": {"C": [[9.17, 10.78, 0.89], [7.83, 7.6, 3.68], [0.33, 10.93, 5.85], [3.66, 8.93, 3.0], [11.2, 7.72, 5.36], [8.67, 8.09, 2.51], [2.86, 8.3, 6.0], [9.95, 10.53, 3.83], [3.71, 11.34, 6.4], [2.17, 0.5, 3.97], [2.77, 0.49, 6.81]], "H": [[4.29, 6.5, 4.62], [8.22, 7.75, 1.58], [4.76, 11.6, 6.52], [6.06, 9.65, 5.26], [2.62, 11.48, 3.85], [1.81, 10.64, 8.36], [3.5, 8.91, 1.93], [10.62, 9.38, 7.46], [6.85, 8.1, 3.69], [6.81, 11.37, 6.8], [1.85, 10.04, 0.83], [3.92, 4.35, 5.34], [5.52, 11.46, 3.54], [2.74, 9.25, 3.49], [3.93, 7.93, 3.34], [5.97, 8.55, 1.83], [7.63, 11.63, 4.72], [0.63, 9.58, 2.82], [7.65, 6.53, 3.62], [2.43, 0.4, 7.84], [10.16, 9.73, 4.53], [3.24, 1.48, 6.73], [3.69, 8.62, 5.38], [9.57, 11.39, 4.39], [8.3, 7.8, 4.64], [11.32, 2.58, 0.16], [2.11, 9.08, 6.03], [4.46, 9.62, 3.25], [10.89, 10.83, 3.39], [3.6, 11.02, 5.36], [11.23, 11.12, 5.88], [11.24, 7.99, 10.43], [9.67, 7.64, 2.54], [0.6, 10.43, 6.78], [3.65, 11.44, 1.93], [0.09, 8.39, 5.36], [0.52, 10.26, 5.02], [10.39, 8.21, 5.91], [2.42, 7.4, 5.56], [10.87, 7.55, 4.34], [8.45, 9.98, 5.62], [3.52, 10.46, 7.01], [6.28, 7.03, 5.74], [0.47, 3.9, 3.71], [7.37, 10.37, 2.84], [1.2, 7.84, 3.75]], "Si": [[2.77, 5.18, 2.68], [7.9, 6.51, 7.64], [7.86, 3.86, 2.77], [6.99, 3.03, 9.06], [4.52, 11.32, 0.73], [3.57, 1.77, 4.07], [10.07, 2.35, 4.71], [10.84, 7.87, 11.87], [5.58, 4.92, 0.21], [5.87, 9.4, 0.63], [5.98, 1.27, 0.61], [6.63, 6.55, 10.95], [10.04, 10.27, 8.5], [6.82, 0.01, 10.66], [8.71, 4.21, 0.58], [11.08, 1.78, 8.02], [5.3, 5.92, 5.55], [10.89, 1.65, 2.64], [0.01, 2.36, 6.02], [3.48, 2.92, 9.38], [2.7, 3.9, 4.56], [6.35, 5.35, 8.89], [9.0, 3.45, 7.67], [1.1, 4.38, 6.12], [6.56, 0.43, 4.06], [9.3, 5.3, 6.28], [2.34, 4.43, 8.09], [0.97, 7.15, 0.54], [7.85, 10.19, 11.64], [1.12, 6.73, 2.78], [2.02, 4.12, 0.77], [1.03, 0.68, 2.48], [9.57, 4.54, 4.14], [10.91, 3.67, 1.28], [7.57, 1.55, 2.29], [4.94, 4.5, 2.35], [3.57, 4.66, 11.08], [10.81, 10.14, 0.3], [0.69, 10.5, 1.65], [8.26, 1.8, 6.15], [0.18, 5.08, 11.76], [1.69, 10.03, 9.72], [4.22, 2.29, 1.87], [8.76, 9.96, 2.53], [11.94, 1.07, 10.02], [10.41, 3.63, 9.52], [9.49, 6.88, 9.31], [1.73, 7.8, 9.23], [2.84, 6.94, 11.06], [3.44, 7.88, 7.73], [9.4, 0.67, 1.19], [5.01, 9.22, 8.83], [3.33, 11.41, 10.67], [10.08, 1.89, 11.19], [11.7, 6.81, 8.55], [8.97, 6.32, 11.5], [6.86, 3.18, 11.42], [8.48, 1.18, 9.67], [2.17, 1.44, 10.62], [11.58, 4.98, 3.12], [5.11, 11.6, 9.17], [6.12, 4.08, 4.34], [4.9, 8.15, 10.92], [9.29, 0.36, 7.68], [7.05, 8.62, 8.02], [4.33, 5.72, 7.69], [1.33, 0.51, 5.63], [8.56, 9.03, 9.71], [7.12, 10.03, 6.24], [5.66, 2.01, 5.48], [5.23, 1.83, 8.08], [2.18, 1.89, 0.9], [11.55, 10.79, 10.18], [11.48, 6.15, 6.35], [0.45, 4.83, 9.48]]}}, "density": {"method": "It's an input.", "g_per_cm3": 2.21}, "pressure": {"method": "The static pressure at that density, in r²SCAN+rVV10 by our DFT code.", "known_error": "It was within 1.5 GPa of VASP's in 19 films. It depends on the quench, and isn't a prediction of a deposited film's stress.", "gpa": 5.5}, "thermal_conductivity": {"method": "Calculated by the harmonic theory of Allen and Feldman, in r²SCAN+rVV10 without spin, by our plane-wave PAW DFT code. That relaxed the cell's atoms again at its volume, to 0.003 eV/Å, and found its force constants by perturbation theory, at 500 eV and the k-point (¼, ¼, ¼). They were interpolated to 4×4×4 wavevectors. The long-ranged forces of the Born charges are left out in this cell, where the filled and empty levels at that k-point, which may be a defect's, lie within 0.5 eV, and the levels there are smeared by 0.05 eV. A mode's diffusivity sums its couplings to the others by the heat flux, and we gave that sum's delta function a Gaussian's standard deviation of 1.1 meV, which is four spacings of the lower half of the modes. The modes have Bose–Einstein statistics, and the structure is frozen at every temperature. Anharmonicity, the long free paths of sound waves, any electrons' heat and a film's interfaces are left out.", "known_error": "It failed its check, and can read far too low. For 17 films of silicon nitride, silicon and carbon at room temperature, it gave a median 0.7 of the measured value, and 0.4 to 1.0 for eight in ten. It told them apart no better than one constant does. Hydrogenated silicon came out at a third of the measured value, and a bulk diamond-like carbon at under a tenth. Three carbon films read 0.8 to 1.5 at room temperature, and 0.4 to 0.9 at 100 K.", "cautions": ["Some of these results are doubtful; see the notes after them."], "at_300_k_w_per_m_k": 0.589, "along_x_y_and_z_at_300_k_w_per_m_k": [0.636, 0.522, 0.61], "by_temperature_w_per_m_k": {"100 K": 0.368, "150 K": 0.472, "200 K": 0.531, "250 K": 0.567, "300 K": 0.589, "400 K": 0.615, "500 K": 0.628, "600 K": 0.635}, "notes_on_the_results": {"cautions": ["In this cell, halving or doubling the Gaussian changes the value at 100 K by 10%."]}}, "notes_on_the_results": {"caution": ["Some or all of this glass's cells have partly unmixed, into domains about as wide as a cell. So the values can depend on the cell's size, and needn't be a uniform glass's."], "remarks": ["The cells together hold free molecules, which a real film might lose: 3 C3H8, 12 CH4."]}, "run_times": ["r²SCAN+rVV10 relaxation, perturbation theory and Allen–Feldman sums in our DFT code (132 atoms): 1,647 s on 16 vCPUs (AMD EPYC)."]}